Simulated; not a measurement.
{"formula": "Ca5CoO6", "space_group": "C2/m", "property": "electric field gradients and quadrupole couplings", "method": {"name": "r²SCAN+U (U = 2.3 eV on Co)", "program": "dft", "known_error": "In our tests on 74 crystals, none a known magnet or with a U, 83 quadrupole couplings lay typically 10% from the measured ones, but small ones can be far off, and in four salts with nearly degenerate d orbitals Fe's Mössbauer splittings were mostly 1.6 to 3 times too large."}, "notes": ["The gradients are for atoms at rest. Vzz is the tensor's principal value of largest size. A coupling is the size of eQVzz/h, for the isotope's tabulated quadrupole moment Q (Stone, IAEA, INDC(NDS)-0833, 2021). A site's number counts its element's sites in the structure's order.", "The gradients are those of the magnetic state, whose order, uneven filling of the orbitals or slight distortion can give a site a gradient or an asymmetry that the structure's symmetry forbids. Where it makes a site's atoms differ, the largest is given. An NQR line leaves out the hyperfine field of that order, which would split it.", "The remaining notes are on the crystal's structure and ground state.", "In our tests on oxides, the gap in r²SCAN with a U missed measured ones by 0.5 eV on average, and was about as often too wide as too narrow.", "r²SCAN+U can choose the wrong magnetic order, or give one to a crystal that really has none."], "caution": "The crystal's structure or ground state is in some doubt; see the notes after the results.", "structure": {"cell": {"a": 5.76, "b": 10.001, "c": 5.757, "beta": 109.44}, "sites": [["Ca", "2a", 0, 0, 0], ["Ca", "4g", 0, 0.3361, 0], ["Ca", "4h", 0, 0.1675, 0.5], ["Co", "2d", 0, 0.5, 0.5], ["O", "4i", 0.2593, 0, 0.7417], ["O", "8j", 0.2434, 0.3385, 0.7457]], "relaxed_in": "r²SCAN+U (U = 2.3 eV on Co)", "starting_structure": "a calculated one from the Alexandria database"}, "values": {"sites": {"Ca1": {"Vzz_1e21_V_per_m2": 2.59, "asymmetry": 0.66, "isotope": "43Ca", "quadrupole_coupling_size_MHz": 2.55, "highest_NQR_line_MHz": 0.522}, "Ca2": {"Vzz_1e21_V_per_m2": -1.55, "asymmetry": 0.15, "isotope": "43Ca", "quadrupole_coupling_size_MHz": 1.53, "highest_NQR_line_MHz": 0.327}, "Ca3": {"Vzz_1e21_V_per_m2": 0.92, "asymmetry": 0.05, "isotope": "43Ca", "quadrupole_coupling_size_MHz": 0.904, "highest_NQR_line_MHz": 0.194}, "Co": {"Vzz_1e21_V_per_m2": 8.52, "asymmetry": 0.06, "Vzz_axis": "at 55° to its shortest bond (to O)", "isotope": "59Co", "quadrupole_coupling_size_MHz": 86.5, "highest_NQR_line_MHz": 18.5}, "O1": {"Vzz_1e21_V_per_m2": 3.79, "asymmetry": 0.0, "isotope": "17O", "quadrupole_coupling_size_MHz": 2.35, "highest_NQR_line_MHz": 0.704}, "O2": {"Vzz_1e21_V_per_m2": 3.73, "asymmetry": 0.18, "isotope": "17O", "quadrupole_coupling_size_MHz": 2.31, "highest_NQR_line_MHz": 0.689}}}, "ground_state": {"method": "r²SCAN+U", "program": "dft", "energy_above_hull_meV_per_atom": 39, "magnetic_order": "ferromagnetic", "kind_of_order_is_decided_in_this_method": false}, "notes_on_the_results": {"notes": ["By Löwdin's projections, Co's d orbitals hold 7.22 electrons, and dxy + dx²−y² − (dxz + dyz)/2 − dz² is +0.33, with z along the axis of Vzz. These counts move charge from anions to cations, so they compare only between sites with like neighbours, and to about 0.03 electron. A positive imbalance makes Vzz more positive, but uneven p orbitals, which aren't counted, often outweigh it.", "The remaining notes are on the crystal's structure and ground state.", "The magnetic order is undecided, since the lowest states are too close to rank with confidence.", "The gap depends on the order: in r²SCAN+U and on the same k-points, another state, with opposed spins and no net moment, has a gap that is 0.14 eV wider.", "The electrons with a U may settle in several states, and this is the lowest that a search found in this cell."]}, "run_times": {"this_property": ["r²SCAN+U single point with electric field gradients (12 atoms, 294 k-points, spin-polarised): 18 s on 16 vCPUs (AMD EPYC).", "r²SCAN+U single point (12 atoms, 294 k-points, spin-polarised): 27 s on 16 vCPUs (AMD EPYC).", "Together these used 12 vCPU-minutes."]}}